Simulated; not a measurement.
{"formula": "V2O5", "space_group": "Pnma", "property": "refractive index and optical absorption", "method": {"name": "r²SCAN by independent particles, moved to HSE06's gap, without excitons, local fields, phonons or spin–orbit coupling", "program": "dft", "known_error": "In our tests on 54 crystals with direct gaps over 1.2 eV, it missed the refractive index measured below the gap by 3% on average, while Abbe numbers were about a quarter too high, and absorption near the edge was often only half the measured."}, "notes": ["The onsets share the error of HSE06's gap. In our tests on 25 oxides of early transition metals to which it gave 2 to 4 eV, HSE06 missed the measured gap, mostly an edge of absorption, by 0.4 eV on average, and was usually too wide.", "Coordinates of k are in the reciprocal axes of the conventional cell.", "The remaining notes are on the crystal's structure and ground state.", "A crystal with this formula and space group has been made, but this one began from another, predicted structure, and needn't have the same arrangement of atoms.", "The gap in r²SCAN is typically 20 to 30% too narrow, by our tests."], "caution": "The crystal's structure or ground state is in some doubt; see the notes after the results.", "values": {"refractive_index_at_long_wavelengths": 2.24, "electronic_permittivity": 5.01, "refractive_index_at_589_nm": 2.37, "refractive_index_at_589_nm_by_polarisation": {"along a": 2.3, "along b": 2.49, "along c": 2.32}, "birefringence_at_long_wavelengths": 0.118, "birefringence_at_589_nm": 0.186, "abbe_number": 11, "onset_of_direct_absorption_at_1_per_μm_eV": 3.33, "onset_above_band_gap_eV": 0.28, "onset_of_direct_absorption_at_10_per_μm_eV": 3.47, "direct_absorption_at_589_nm_per_μm": 0, "efficiency_of_an_ideal_solar_cell_0.5_μm_thick_by_direct_absorption_percent": 1.9}, "measured": ["Measured on V2O5 (Pmmn): electronic permittivity 4.", "Measured on V2O5 (Pmmn): refractive index 2.42."], "structure": {"cell": {"a": 7.952, "b": 6.455, "c": 7.514}, "sites": [["V", "4c", 0.1193, 0.25, 0.1185], ["V", "4c", 0.3257, 0.25, 0.7349], ["O", "4c", 0.1394, 0.25, 0.6637], ["O", "4c", 0.2889, 0.25, 0.9782], ["O", "4c", 0.4464, 0.25, 0.5112], ["O", "8d", 0.1229, 0.0314, 0.2475]], "relaxed_in": "r²SCAN", "starting_structure": "a calculated one from the Materials Project"}, "ground_state": {"method": "r²SCAN", "program": "dft", "energy_above_hull_meV_per_atom": 19, "magnetic_order": "none"}, "notes_on_the_results": {"notes": ["Every transition is moved up by 1.08 eV, which makes the least direct gap 3.33 eV, as in HSE06. The band gap in HSE06 is 3.05 eV, and without phonons nothing is absorbed between the two.", "The transition across r²SCAN's least direct gap, at a point near k = (0, 0.3, 0), is weak: its Kane energy 2|p|²/m is 0.35 eV, as a mean over polarisations (0.00 along a, 1.1 along b and 0.00 along c). The first transition at that point whose mean Kane energy is 1 eV or more lies 1.32 eV higher.", "Some polarisation reaches 1 per μm at 3.33 eV, and at 3.58 eV all of them do, a spread of 0.26 eV. By axis, it is first reached at 3.58 eV along a, 3.33 eV along b and 3.39 eV along c.", "Up to 10 eV, the mean ε₂, smoothed, has peaks of 7.2 at 4.8 eV, 5.0 at 7.7 eV and 5.0 at 8.8 eV.", "Sunlight (AM1.5G) offers 1.6 mA/cm² above the band gap of 3.05 eV, of which a film 500 nm thick on a mirror, with no reflection at its front, absorbs 0.8 by direct transitions. With only the radiative loss of a perfect absorber with that gap, a film's efficiency would be 1.9%.", "The remaining notes are on the crystal's structure and ground state.", "The crystal lies 19 meV per atom above another structure of this formula, one from our own calculations in space group P4/n.", "Another structure of this formula, a measured one (COD 2020756) in space group Pmmn, lies 7 meV per atom below the crystal."]}, "run_times": {"this_property": ["HSE06 single point with band energies (28 atoms, 36 k-points, bands at 9 k-points): 51 s on 16 vCPUs (AMD EPYC).", "r²SCAN single point with independent-particle optics, 2 runs (28 atoms, 48 k-points): 57 s (1 k-point for the optics, 80 empty bands) and 16 min (123 empty bands) on 4 vCPUs (AMD EPYC).", "Together these used 81 vCPU-minutes."]}}